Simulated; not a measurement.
{"material": "amorphous Ta₇₆Ti₁₄Si₁₀ oxide", "nominal_atomic_percent": {"O": 70.41, "Si": 2.96, "Ta": 22.49, "Ti": 4.14}, "how_its_cells_were_made": "The learned potential PET-MAD-S 1.6 cooled 6 melts of about 98 atoms (starting temperature 4300 to 4400 K) at 94 to 97 K/ps, with its pressure corrected to DFT's, to 45% of their starting temperature, and then to 300 K in a few ps. VASP, in r²SCAN+rVV10 without spin, then relaxed each glass's atoms and volume at 0 K. Springs kept the hot anions from pairing. So fast a quench leaves more disorder than a real glass has, and the composition may really crystallise or unmix.", "cells": 6, "density": {"method": "The volume that VASP's r²SCAN+rVV10 gave after the learned potential's quench.", "known_error": "It was 4% from the measured density (root mean square) in 45 oxide glasses and dense films.", "g_per_cm3": 6.7}, "thermal_conductivity": {"method": "Calculated by the harmonic theory of Allen and Feldman, in r²SCAN+rVV10 without spin, by our plane-wave PAW DFT code. That relaxed each cell's atoms again at its volume, to 0.003 eV/Å, and found its force constants by perturbation theory, at 500 eV and Γ. They were interpolated to 4×4×4 wavevectors, with the long-ranged forces of the Born charges. A mode's diffusivity sums its couplings to the others by the heat flux, and we gave that sum's delta function a Gaussian's standard deviation of 1.1 to 1.2 meV, which is four spacings of the lower half of the modes. The modes have Bose–Einstein statistics, and the structure is frozen at every temperature. Anharmonicity, the long free paths of sound waves, any electrons' heat and a film's interfaces are left out.", "known_error": "It usually reads low, and it failed its check on films. For about 55 bulk oxide glasses at room temperature, it gave a median 0.8 of the measured value, and 0.65 to 1.1 for eight in ten. About a quarter of those were measured as diffusivities, which we multiplied by our own heat capacities. For 19 oxide and nitride films the median was 0.8 too, but that range was 0.5 to 1.6, and it predicted the changes between one laboratory's films no better than assuming none. In–Zn and In–Ga–Zn oxides read 0.45 to 0.75, and no oxide of Hf or Zr could be checked. Other temperatures are nearly unchecked, and the cold values can be much lower still, as Si₃N₄'s was at 100 K.", "numerical_tests": "In tests on three to fourteen oxide cells each, other k-points, a higher cutoff or HSE06 moved the value at 300 K by under 2%. Twice the atoms moved Al₂O₃'s by 2%, and SiO₂'s by −1 ± 8%. VASP's force constants, with our own sum, agreed within 3% in two cells.", "cautions": ["Some of these results are doubtful; see the notes after them."], "at_300_k_w_per_m_k": 0.69, "its_standard_error_over_the_cells": 0.01, "by_cell_at_300_k_w_per_m_k": {"1": 0.729, "2": 0.652, "3": 0.701, "4": 0.68, "5": 0.721, "6": 0.656}, "thermal_diffusivity_at_300_k_mm2_per_s": 0.313, "by_temperature_w_per_m_k": {"100 K": 0.36, "150 K": 0.484, "200 K": 0.574, "250 K": 0.64, "300 K": 0.69, "400 K": 0.757, "500 K": 0.798, "600 K": 0.823}, "notes_on_the_results": {"cautions": ["In cells 1 and 4, some interpolated modes away from Γ are imaginary, and are left out."]}}, "minimum_thermal_conductivity": {"method": "Cahill and Pohl's formula, for comparison, with the speeds of sound from Voigt's averages of VASP's r²SCAN+rVV10 elastic constants. For those a learned potential proposed how the ions follow a strain.", "known_error": "For about 75 oxides and nitrides, the value at 300 K was a median 1.0 times the measured one, and 0.7 to 1.6 for eight in ten. Such cells' Young's moduli average about a fifth under the measured ones, so the speeds are probably a tenth low.", "longitudinal_and_transverse_speeds_km_per_s": [4.07, 2.27], "at_300_k_w_per_m_k": 0.78, "at_high_temperature_w_per_m_k": 0.84}, "thermodynamics": {"method": "Our harmonic sums over the same r²SCAN+rVV10 modes of our DFT code, at constant volume.", "known_error": "They weren't checked against measurements. They leave out anharmonicity, expansion, the glass transition and the configurational entropy.", "heat_capacity_j_per_g_k": {"100 K": 0.139, "150 K": 0.206, "200 K": 0.259, "250 K": 0.299, "300 K": 0.329, "400 K": 0.371, "500 K": 0.396, "600 K": 0.412}, "vibrational_entropy_at_300_k_j_per_k_and_mole_of_atoms": 19.5, "zero_point_energy_mev_per_atom": 75.1}, "vibrations": {"method": "Our sums over the same harmonic r²SCAN+rVV10 modes and Allen–Feldman diffusivities of our DFT code, with the cells pooled. A participation ratio is 1 where all atoms share a mode's energy equally.", "known_error": "They weren't checked against measurements. In four cells of various glasses, VASP's wavenumbers agreed within about 5 cm⁻¹ (root mean square). So small a cell describes the lowest band poorly, and overstates a localised mode's participation ratio.", "columns": ["per cent of the modes", "their mean diffusivity in mm²/s", "per cent of the conductivity at 300 K", "their mean participation ratio at Γ", "per cent of the infrared intensity at Γ, by the Born charges of every cell"], "by_wavenumber_per_cm": {"0 to 100": [10.3, 0.525, 23.7, 0.25, 0.6], "100 to 200": [16.7, 0.347, 24.5, 0.36, 4.0], "200 to 300": [16.2, 0.305, 19.4, 0.41, 10.9], "300 to 400": [14.0, 0.27, 13.4, 0.36, 12.0], "400 to 500": [11.7, 0.187, 6.8, 0.26, 10.9], "500 to 600": [7.5, 0.17, 3.3, 0.17, 13.5], "600 to 700": [8.3, 0.221, 3.8, 0.2, 24.2], "700 to 800": [4.3, 0.258, 1.8, 0.18, 10.5], "800 to 900": [4.1, 0.362, 1.9, 0.23, 7.5], "900 to 1000": [4.4, 0.265, 1.2, 0.18, 3.1], "1000 to 1100": [2.3, 0.123, 0.2, 0.08, 2.6], "1100 to 1200": [0.1, 0.065, 0.0, 0.02, 0.1], "1200 to 1300": [0.1, 0.02, 0.0, 0.02, 0.1]}}, "dielectric_response": {"method": "Perturbation theory in r²SCAN+rVV10 by our DFT code, on a shifted 2×2×2 mesh, with the ions' part from the harmonic modes at Γ. One soft mode can dominate that part in a cell, so these are medians over every cell.", "known_error": "These weren't themselves checked against measurements. In 356 oxide cells both constants were a median 2% above those of a method in VASP, whose static constant erred by about 25% against measured oxides. That one was 1.6 to 1.8 times too high for five of nine films with much La or Zr, and only 0.4 to 0.6 of the four highest measured constants, those of Nb₂O₅, SrTa₂O₆, LaLuO₃ and a bismuth borate.", "electronic_dielectric_constant": 4.21, "static_dielectric_constant": 18.1, "mean_born_charges_e": {"O": -2.46, "Si": 4.06, "Ta": 6.25, "Ti": 4.91}}, "run_times": ["r²SCAN+rVV10 relaxation, perturbation theory with a field and Allen–Feldman sums in our DFT code, 6 runs (98 atoms): 527 to 703 s each on 16 vCPUs (AMD EPYC)."]}